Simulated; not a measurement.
{"formula": "WIr3", "space_group": "P6_3/mmc", "property": "phonon spectrum", "method": {"name": "harmonic phonons by finite displacements in r²SCAN", "program": "The DFT code for the forces and phonopy 4.13 for the interpolation, with our own scripts for the force constants and sums", "known_error": "In our tests on crystals that r²SCAN makes metals without moments, the entropy at 298 K was typically 2% from the measured one and at worst 13% too low (13 crystals), the highest optical frequency at Γ, without any longitudinal shift, typically 4% and at worst 14% (14), and the zone's boundary wasn't tested."}, "notes": ["The force constants are from frozen waves at 4 distinct wavevectors, on a superlattice that is at least 8 Å across.", "The electrons are smeared by 0.15 eV, which weakens any anomaly that comes from the Fermi surface.", "On a superlattice under 10 Å across the displacements may be off by 5% or more, since it has few of the long waves on which they rest.", "The sums over the modes are given whether or not the crystal survives to each temperature, and leave out anharmonicity, thermal expansion and the electrons' part.", "The k-points can move a metal's low modes far: in our tests a denser mesh raised one by half in one metal, and made a large imaginary one real in another.", "An instability that the Fermi surface causes between the calculated wavevectors could be missed, as could a weak one to a uniform strain.", "The Debye temperature is that of a Debye spectrum with the same mean frequency, and can lie far from the usual one, which rests on the sound waves.", "The dispersion's lines are in the reciprocal axes of the conventional cell, and run from Γ up to the wave that doubles the primitive cell. A point with * is interpolated, which is least sure for the lowest branches, and can make a real mode imaginary. On a superlattice under 10 Å across, a low mode with * can be off by half or more, as one was in our test of HfVGe.", "The values leave out spin–orbit coupling."], "structure": {"cell": {"a": 5.507, "c": 4.399}, "sites": [["W", "2c", "1/3", "2/3", 0.25], ["Ir", "6h", 0.8336, 0.6672, 0.25]], "relaxed_in": "r²SCAN", "starting_structure": "a measured one from the Crystallography Open Database"}, "values": {"has_imaginary_modes": false, "highest_frequency_cm-1": 211, "optical_frequencies_at_gamma_cm-1": [99, 113, 113, 138, 138, 143, 150, 150, 150, 156, 156, 166, 166, 173, 174, 174, 182, 182, 188, 195, 198], "frequencies_at_zone_boundary_cm-1": {"M": [88, 91, 93, 93, 133, 139, 140, 146, 150, 151, 155, 157, 158, 165, 166, 171, 172, 177, 178, 184, 187, 190, 198, 202], "A": [99, 99, 99, 99, 122, 122, 122, 122, 137, 137, 141, 141, 149, 149, 149, 149, 167, 167, 191, 191, 201, 201, 201, 201], "L": [112, 112, 124, 124, 131, 131, 133, 133, 142, 142, 143, 143, 168, 168, 171, 171, 182, 182, 192, 192, 203, 203, 206, 206]}, "dispersion_cm-1": {"(ζ, 0, 0)": {"ζ = 0": [0, 0, 0, 99, 113, 113, 138, 138, 143, 150, 150, 150, 156, 156, 166, 166, 173, 174, 174, 182, 182, 188, 195, 198], "ζ = 1/8*": [25, 28, 49, 102, 114, 118, 134, 137, 142, 151, 152, 153, 157, 159, 165, 168, 169, 175, 175, 184, 186, 187, 195, 196], "ζ = 1/4*": [49, 53, 93, 105, 120, 124, 129, 135, 141, 154, 154, 158, 159, 164, 165, 166, 173, 176, 179, 182, 185, 194, 195, 195], "ζ = 3/8*": [71, 74, 101, 110, 128, 132, 133, 140, 140, 153, 156, 157, 163, 164, 166, 170, 175, 177, 179, 183, 184, 192, 197, 200], "ζ = 1/2": [88, 91, 93, 93, 133, 139, 140, 146, 150, 151, 155, 157, 158, 165, 166, 171, 172, 177, 178, 184, 187, 190, 198, 202]}, "(ζ, ζ, 0)": {"ζ = 0": [0, 0, 0, 99, 113, 113, 138, 138, 143, 150, 150, 150, 156, 156, 166, 166, 173, 174, 174, 182, 182, 188, 195, 198], "ζ = 1/6*": [56, 63, 103, 111, 117, 123, 129, 134, 144, 154, 157, 157, 160, 161, 168, 168, 174, 177, 180, 180, 188, 189, 194, 199], "ζ = 1/4*": [81, 90, 112, 117, 117, 118, 136, 147, 147, 154, 154, 159, 163, 166, 170, 172, 176, 176, 181, 183, 184, 187, 191, 205], "ζ = 1/3*": [99, 106, 106, 111, 111, 115, 148, 148, 151, 151, 154, 163, 163, 165, 172, 174, 174, 180, 182, 182, 184, 184, 189, 208], "ζ = 1/2": [88, 91, 93, 93, 133, 139, 140, 146, 150, 151, 155, 157, 158, 165, 166, 171, 172, 177, 178, 184, 187, 190, 198, 202]}, "(0, 0, ζ)": {"ζ = 0": [0, 0, 0, 99, 113, 113, 138, 138, 143, 150, 150, 150, 156, 156, 166, 166, 173, 174, 174, 182, 182, 188, 195, 198], "ζ = 1/8*": [26, 26, 53, 102, 116, 116, 132, 132, 144, 146, 146, 150, 156, 156, 163, 163, 170, 173, 173, 187, 191, 191, 194, 196], "ζ = 1/4*": [52, 52, 100, 111, 123, 123, 124, 124, 136, 136, 145, 149, 149, 150, 156, 156, 163, 184, 184, 186, 192, 193, 199, 199], "ζ = 3/8*": [76, 76, 118, 118, 119, 119, 123, 130, 130, 135, 143, 143, 143, 150, 151, 154, 154, 182, 190, 192, 195, 195, 202, 202], "ζ = 1/2": [99, 99, 99, 99, 122, 122, 122, 122, 137, 137, 141, 141, 149, 149, 149, 149, 167, 167, 191, 191, 201, 201, 201, 201]}}, "density_of_states": {"bin_width_cm-1": 20, "percent_of_modes": [0, 0, 1, 2, 3, 11, 14, 25, 18, 20, 6]}, "mean_frequency_cm-1": 154, "mean_frequency_by_element_cm-1": {"W": 156, "Ir": 153}, "debye_temperature_of_the_mean_frequency_K": 295, "widest_gap_cm-1": 0, "zero_point_energy_meV_per_atom": 28.6, "vibrational_free_energy_meV_per_atom": {"50 K": 28, "100 K": 25, "200 K": 6, "298 K": -24, "600 K": -159, "1000 K": -397}, "vibrational_entropy_J_per_K_mol_atoms": {"50 K": 2.3, "100 K": 10.6, "200 K": 24.5, "298 K": 33.7, "600 K": 50.7, "1000 K": 63.4}, "isochoric_heat_capacity_J_per_K_mol_atoms": {"50 K": 6.7, "100 K": 16.8, "200 K": 22.5, "298 K": 23.8, "600 K": 24.7, "1000 K": 24.8}, "isochoric_specific_heat_at_298_K_J_per_g_K": 0.125, "mean_on_site_force_constant_N_per_m": {"W": 272, "Ir": 279}, "rms_displacement_along_one_axis_at_298_K_Å": {"W": 0.045, "Ir": 0.047}, "rms_displacement_along_one_axis_at_0_K_Å": {"W": 0.025, "Ir": 0.025}, "rms_displacement_by_axis_at_298_K_Å": {"W": {"c": 0.046, "perpendicular to c": 0.045}, "Ir": {"c": 0.047, "perpendicular to c": 0.046}}}, "ground_state": {"method": "r²SCAN", "program": "dft", "energy_above_hull_meV_per_atom": 0, "magnetic_order": "none"}, "notes_on_the_results": {"notes": ["The zone's boundary is listed only where a wave doubles the cell. The softest mode there has 78% of its kinetic energy on Ir and 22% on W, and moves the atoms mostly perpendicular to c. Ir moves furthest.", "The spectrum has no gap wider than 6 cm⁻¹."]}, "run_times": {"this_property": ["r²SCAN single point (8 atoms, 1,200 k-points): 15 s on 4 vCPUs (AMD EPYC).", "r²SCAN single point, 14 runs: from 27 s (8 atoms, 1,200 k-points) to 2.6 min (16 atoms, 600 k-points) on 16 vCPUs, summing to 19 min.", "phonopy, phonon spectrum and thermal properties from given force constants (8 atoms): 1 s on 4 vCPUs (AMD EPYC).", "phonopy, phonon density of states from given force constants (8 atoms): 2 s on 4 vCPUs (AMD EPYC).", "phonopy, phonon dispersion from given force constants (8 atoms): 1 s on 4 vCPUs (AMD EPYC).", "Together these used 5.0 vCPU-hours."]}}